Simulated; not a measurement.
{"formula": "Ag2Sn2Te3", "space_group": "P2_1/c", "property": "orbital make-up of the electronic states", "method": {"name": "r²SCAN+rVV10, with Löwdin's projections of the states", "program": "our DFT code", "known_error": "In our tests on 61 crystals, our DFT code and VASP agreed within 0.05 eV on a centre and 1 point on a share nine times in ten, but another choice of orbitals often changes a share by 10 to 60% of itself, and typically moves a centre by 0.1 eV, or by 0.3 for an early metal's d and 0.7 for a metal's p."}, "notes": ["Our DFT code projects the states on free atoms' orbitals, made orthogonal by Löwdin's method, and our own script averages over energy, so counts and shares are approximate.", "A shell's centre is the mean energy of the middle 80% of its filled states, over all its element's atoms, and its marks are the means around their 10% and 90% points. Its count includes its share of the bonds, so a formally empty shell has one too.", "Energies are from the Fermi level, and states are counted down to −12 eV, or −17 for Sn 5s, Sn 5p, Te 5s and Te 5p. A shell may have gaps between its marks, so its centre is a mean and needn't be a level. Weight in a distant band can pull a mark far out, and the centre too.", "Densities of states are of both spins, and are converged to about 5%, except beside narrow peaks and in dips. Those at the Fermi level are averaged over about 0.1 eV, so beside a steep edge they take in its tail.", "The rest of the states lies in shells that aren't named, such as most elements' outer s, or in no orbital, as between the atoms. Most metals' empty p shells aren't projected on, so their neighbours' counts and shares take in part of that weight.", "These states are calculated without spin–orbit coupling, which would split Sn 5p and Te 5p.", "The remaining notes are on the crystal's structure and ground state.", "r²SCAN+rVV10 puts Cu's and Ag's filled d levels too high, so such a compound's gap is typically 0.6 to 1.1 eV too narrow, and can close."], "structure": {"cell": {"a": 6.753, "b": 8.701, "c": 7.763, "beta": 117.31}, "sites": [["Ag", "4e", 0.4363, 0.1338, 0.0632], ["Sn", "4e", 0.1346, 0.6799, 0.875], ["Te", "2a", 0, 0, 0], ["Te", "4e", 0.3095, 0.0868, 0.6527]], "relaxed_in": "r²SCAN+rVV10", "starting_structure": "a calculated one from the Alexandria database"}, "values": {"filled_shells": {"Ag 4d": {"electrons_per_atom": 9.8, "centre_eV": -4.89, "lower_mark_eV": -5.7, "upper_mark_eV": -3.6}, "Sn 5s": {"electrons_per_atom": 1.8, "centre_eV": -6.86, "lower_mark_eV": -9.8, "upper_mark_eV": -1.8}, "Sn 5p": {"electrons_per_atom": 2.0, "centre_eV": null, "lower_mark_eV": null, "upper_mark_eV": -1.5}, "Te 5s": {"electrons_per_atom": 1.8, "centre_eV": -11.84, "lower_mark_eV": -12.6, "upper_mark_eV": -7.6}, "Te 5p": {"electrons_per_atom": 4.5, "centre_eV": -3.26, "lower_mark_eV": -6.4, "upper_mark_eV": -1.1}}, "states_at_the_fermi_level_per_eV_per_atom": 0.05, "mean_states_per_eV_per_atom_in_ranges_from_the_fermi_level": {"−1.5 to 0 eV": 0.33, "−0.3 to 0 eV": 0.035, "0 to 0.3 eV": 0.13, "0 to 1.5 eV": 0.45}, "shares_at_the_fermi_level_percent": {"Sn 5p": 39, "Te 5p": 29, "Te 5s": 8, "Sn 5s": 7, "Ag 4d": 4, "the rest": 13}, "states_at_the_fermi_level_per_eV_per_atom_of_its_element": {"Ag 4d": 0.007, "Sn 5s": 0.013, "Sn 5p": 0.068, "Te 5s": 0.009, "Te 5p": 0.034}}, "ground_state": {"method": "r²SCAN+rVV10", "program": "our DFT code", "energy_above_hull_meV_per_atom": 103, "magnetic_order": "none"}, "notes_on_the_results": {"notes": ["Part of Sn 5p lies far down, among the s bands, which pull its lower mark down to −10.1 eV, and can pull its centre too, which comes out at −3.94 eV, so neither is given as a value.", "Within 1.5 eV of the Fermi level the density of states, per eV and atom and averaged over about 0.1 eV, is highest (0.57) at +0.45 eV. Within 1.5 eV of the Fermi level it is lowest (0.032) at −0.15 eV."]}, "run_times": {"this_property": ["Our DFT code, r²SCAN+rVV10 single point with density of states (14 atoms, 120 k-points, 880-point k-mesh for the density of states): 91 s on 16 vCPUs (AMD EPYC)."]}}